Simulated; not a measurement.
{"formula": "InTiSe2", "space_group": "P-6m2", "property": "orbital make-up of the electronic states", "method": {"name": "r²SCAN, with Löwdin's projections of the states", "program": "our DFT code", "known_error": "In our tests on 61 crystals, our DFT code and VASP agreed within 0.05 eV on a centre and 1 point on a share nine times in ten, but another choice of orbitals often changes a share by 10 to 60% of itself, and typically moves a centre by 0.1 eV, or by 0.3 for an early metal's d and 0.7 for a metal's p."}, "notes": ["Our DFT code projects the states on free atoms' orbitals, made orthogonal by Löwdin's method, and our own script averages over energy, so counts and shares are approximate.", "A shell's centre is the mean energy of the middle 80% of its filled states, over all its element's atoms, and its marks are the means around their 10% and 90% points. Its count includes its share of the bonds, so a formally empty shell has one too.", "Energies are from the Fermi level, and states are counted down to −17 eV. A shell may have gaps between its marks, so its centre is a mean and needn't be a level. Weight in a distant band can pull a mark far out, and the centre too.", "Densities of states are of both spins, and are converged to about 5%, except beside narrow peaks and in dips. Those at the Fermi level are averaged over about 0.1 eV, so beside a steep edge they take in its tail.", "The rest of the states lies in shells that aren't named, such as most elements' outer s, or in no orbital, as between the atoms. Most metals' empty p shells aren't projected on, so their neighbours' counts and shares take in part of that weight.", "These states are calculated without spin–orbit coupling, which would split In 5p and Se 4p.", "The remaining notes are on the crystal's structure and ground state.", "Without a U, r²SCAN can turn an insulating sulfide or selenide with moments into a metal, as r²SCAN did GaV₄S₈ in our tests, though most such metals had no gap in HSE06 either.", "r²SCAN can give a metal moments that are too large, or that the real one lacks, and can choose the wrong order."], "caution": "The crystal's structure or ground state is in some doubt; see the notes after the results.", "values": {"filled_shells": {"In 5s": {"electrons_per_atom": 1.4, "centre_eV": -4.51, "lower_mark_eV": -7.0, "upper_mark_eV": -1.1}, "In 5p": {"electrons_per_atom": 1.5, "centre_eV": null, "lower_mark_eV": null, "upper_mark_eV": -0.6}, "Ti 3d": {"electrons_per_atom": 2.8, "centre_eV": -2.4, "lower_mark_eV": null, "upper_mark_eV": -0.2}, "Se 4p": {"electrons_per_atom": 4.5, "centre_eV": -3.24, "lower_mark_eV": -5.2, "upper_mark_eV": -1.5}}, "states_at_the_fermi_level_per_eV_per_atom": 0.51, "mean_states_per_eV_per_atom_in_ranges_from_the_fermi_level": {"−1.5 to 0 eV": 0.41, "−0.3 to 0 eV": 0.53, "0 to 0.3 eV": 0.39, "0 to 1.5 eV": 0.39}, "shares_at_the_fermi_level_percent": {"Ti 3d": 62, "In 5p": 15, "Se 4p": 10, "In 5s": 8, "the rest": 4}, "states_at_the_fermi_level_per_eV_per_atom_of_its_element": {"In 5s": 0.17, "In 5p": 0.31, "Ti 3d": 1.27, "Se 4p": 0.11}}, "structure": {"cell": {"a": 3.487, "c": 9.106}, "sites": [["In", "1a", 0, 0, 0], ["Ti", "1d", "1/3", "2/3", 0.5], ["Se", "2g", 0, 0, 0.3262]], "relaxed_in": "r²SCAN", "starting_structure": "a calculated one from the Open Quantum Materials Database"}, "ground_state": {"method": "r²SCAN", "program": "our DFT code", "energy_above_hull_meV_per_atom": 88, "magnetic_order": "ferromagnetic", "kind_of_order_is_decided_in_this_method": false}, "notes_on_the_results": {"notes": ["Part of In 5p lies far down, among the s bands, which pull its lower mark down to −9.5 eV, and can pull its centre too, which comes out at −3.10 eV, so neither is given as a value.", "Part of Ti 3d lies far down, among the s bands, which pull its lower mark down to −6.8 eV, so that isn't given as a value.", "Within 1.5 eV of the Fermi level the density of states, per eV and atom and averaged over about 0.1 eV, is highest (0.68) at −1.15 eV. Within 1.5 eV of the Fermi level it is lowest (0.14) at −0.65 eV.", "The remaining notes are on the crystal's structure and ground state.", "The magnetic order is undecided, since the lowest states are too close to rank with confidence."]}, "run_times": {"this_property": ["Our DFT code, r²SCAN single point with density of states (4 atoms, 576 k-points, 3,872-point k-mesh for the density of states, spin-polarised): 46 s on 4 vCPUs (AMD EPYC)."]}}